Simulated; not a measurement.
{"formula": "Sc3NiRh2Sn3", "space_group": "P-62m", "property": "optical response and colour of a metal", "method": {"name": "r²SCAN", "program": "dft", "known_error": "In our tests on 21 metals, its reflectance near 633 nm missed the measured one by 4 percentage points in the median, but by 19 to 28 in copper, TiN and AuAl₂, and in an earlier test by 38 in VN."}, "notes": ["The spectrum is that of independent particles, without local fields or spin–orbit coupling. The free electrons' damping isn't calculated, but taken as 0.1 eV. The transitions between bands are smeared by 0.1 eV, and their lifetimes, which would smooth peaks and dips, are left out.", "A reflectance is a flat surface's at normal incidence, and the colour is that of its mirror reflection in daylight. They and ε are means over polarisations. The film is free-standing and has that mean ε, and the sunlight is AM1.5G. The sphere is far smaller than the wavelength, and a value for a range is a mean over photon energy. The dip is the lowest clear local minimum from 390 to 750 nm, and its place is only rough.", "The lowest plasmon is taken as the first energy at which ε₁ rises through zero with an ε₂ under 2, or under 5 if that zero is sharp. The strongest peak of energy loss can lie far higher. Over 8 eV ε₁ often grazes zero, so the plasmon can be many eV wide, and another zero could have counted. Its energy hasn't been tested against measurement."], "structure": {"cell": {"a": 7.464, "c": 3.384}, "sites": [["Sc", "3f", 0.3958, 0, 0], ["Ni", "1a", 0, 0, 0], ["Rh", "2d", "1/3", "2/3", 0.5], ["Sn", "3g", 0.7331, 0, 0.5]], "relaxed_in": "r²SCAN", "starting_structure": "a calculated one from the Open Quantum Materials Database"}, "values": {"unscreened_plasma_energy_of_free_electrons_eV": 3.18, "least_unscreened_plasma_energy_over_polarisations_eV": 2.11, "polarisation_of_plasmon_and_onset": "along c", "lowest_plasmon_eV": 15.25, "interband_onset_eV": null, "reflectance_percent": {"450 nm": 48, "550 nm": 47, "633 nm": 51, "650 nm": 50}, "permittivity_at_633_nm": {"ε1": 8.1, "ε2": 21}, "dip_in_reflectance": {"wavelength_nm": 550, "reflectance_percent": 47}, "interband_ε2": {"0.5 eV": 28, "0.75 eV": 8.0, "1 eV": 8.5, "1.25 eV": 30, "1.5 eV": 25, "2 eV": 21, "3 eV": 17, "5 eV": 8.7}, "colour_CIELAB": {"L*": 75, "a*": 1, "b*": 0, "C*": 1}, "sunlight_absorbed_by_an_opaque_piece_percent": 47, "daylight_through_a_10_nm_film_percent": 23, "width_of_hyperbolic_range_eV": 0.39, "absorption_of_a_small_sphere_in_water_um2_per_um3": {"400 to 700 nm": 12, "700 to 1350 nm": 4.5}, "mean_interband_ε2_from_800_to_2500_nm": 18}, "ground_state": {"method": "r²SCAN", "program": "dft", "energy_above_hull_meV_per_atom": 0, "magnetic_order": "none"}, "notes_on_the_results": {"notes": ["The free electrons' plasma energy is 3.18 eV (2.1 across c and 4.6 along c). The plasmon is given for light polarised along c, where the crystal conducts best. That polarisation's ε₁ first rises through zero at 1.18 eV, but with an ε₂ of 19 that is too damped to count as a plasmon. The lowest zero that is sharp, or has little loss, is the plasmon at 15.25 eV.", "Up to 8 eV, the mean ε₂ of the transitions between bands has a local peak of 34 at 1.4 eV. For light polarised along c, the ε₂ of the transitions between bands is already over 1 at 0.3 eV, the lowest energy that is looked at, so no onset is given. A clear window, in which it stays under 1 just above the plasmon, is looked for only where the plasmon lies under 5 eV.", "At 633 nm, depending on the polarisation, it reflects 52% across c and 48% along c, a contrast of 4 points.", "The absorption of a small sphere of it in water has no strong, clear peak between 0.5 and 5 eV, but rises to 61 μm² per μm³ by 5 eV. The sphere's plasmon needs ε₁ near −3.5 and a small ε₂.", "From 0.62 eV to 1.01 eV the crystal is hyperbolic: ε₁ is negative for one polarisation and positive for another, and in both larger in size than ε₂. The loss matters least at 0.76 eV, where ε is 19 + 3.8i across c and −48 + 22i along c. Its lower end is set by the positive ε₁, and just beyond it ε is 6.6 + 7.1i across c. Its upper end is set by the negative ε₁, and just beyond it ε is −12 + 12i along c."]}, "run_times": {"this_property": ["r²SCAN single point with independent-particle optics (9 atoms, 468 k-points, 144 bands, k·p interpolation between the k-points): 1.7 min on 4 vCPUs (AMD EPYC)."]}}